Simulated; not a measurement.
{"material": "amorphous Si₀.₉Mg₀.₁O₁.₉ on 4H-SiC", "family": "amorphous insulators on GaN and silicon carbide", "design": {"channel": "4H-SiC", "host": "Si", "guest": "Mg", "share": 0.1, "nitrogen": 0}, "what": "one cell of amorphous Si₀.₉Mg₀.₁O₁.₉", "formula": "Mg4O76Si36", "method": "Quenched from the melt with the learned potential PET-MAD, which also gave the vibrations, and relaxed with its cell in r²SCAN (our DFT code). The gap with vibrations is from one snapshot, so its difference from the gap at rest is noisy. A gap is at Γ. It passes over one filled level for every 20 anions, and up to as many empty ones that are spread over fewer than ten atoms. The optical permittivity is from r²SCAN in VASP.", "check_against_measurements": {"summary": "Barriers for holes were compared with 18 photoemission values from three groups, mostly of simple oxides on GaN. A change of insulator within one group's values was 0.63 eV off, against 1.03 eV for predicting no change, but among the metal oxides alone it was hardly better than predicting no change. Barriers for electrons failed the same check (1.6 eV off, no better than no change), and oxynitrides, the interface's own dipole and the other properties are unchecked.", "properties": {"barrier for holes": {"bar": "missed, with an error in a change of 0.63 eV, where 0.5 was allowed and predicting no change gives 1.03", "least_change_taken_as_resolved": "0.65 eV"}}, "failed": {"barrier for electrons": "an error in a change of 1.63 eV, against a bar of 0.50 and 1.60 for predicting no change"}}, "known_limit": "Against 12 measured cases on GaN and SiC, ten of this method's conduction edges were within about 0.8 eV, as often high as low. MgO's was about 3 eV too low, and that of an oxide of Al and Ti 1.5 eV too high. So a change in the barrier for electrons between insulators was no better than predicting none.", "caveats": ["By our own rule, a cell is partly crystallised if its cations' strongest Bragg peak is over half a perfect crystal's. Glassy ones have 0.15 to 0.4 of it, and some lie between.", "The hybrid's gaps of these glasses can miss those of real films by about 2 eV either way. Silica's is 9.9 eV against a measured 8.9 (Afanas'ev and Stesmans, 2000), and MgO's barriers on GaN are 2.3 eV for holes and 0.1 for electrons, against a measured 1.2 and 2.8 (Supardan and colleagues, 2019)."], "quench_ps": 13.8, "partly_crystallised": false, "density_g_cm3": 2.393, "optical_permittivity_zz": 2.251, "gap_ev": {"r2scan": 5.432, "hse06": 6.542, "dielectric_dependent_pbe0": 9.308, "dielectric_dependent_pbe0_with_vibrations": 9.136}, "cations": {"Mg": {"anions_around": 4.5, "median_bond_angstrom": 2.121}, "Si": {"anions_around": 4.028, "median_bond_angstrom": 1.624}}, "largest_force_left_ev_angstrom": 0.034, "structure_from_learned_potential": {"lattice_angstrom": [[11.757, 0.0, 0.0], [0.0, 11.757, 0.0], [0.0, 0.0, 11.757]], "sites_fractional": [["O", 0.6595, 0.1112, 0.0365], ["Si", 0.9133, 0.199, 0.4612], ["O", 0.0986, 0.9739, 0.5992], ["Si", 0.9604, 0.0124, 0.6088], ["Si", 0.1267, 0.0703, 0.1987], ["O", 0.7019, 0.4832, 0.3067], ["O", 0.9385, 0.1469, 0.5865], ["Si", 0.4539, 0.196, 0.1998], ["Mg", 0.5155, 0.9916, 0.3868], ["O", 0.2492, 0.2242, 0.909], ["O", 0.8271, 0.6543, 0.6852], ["O", 0.5599, 0.8442, 0.3566], ["O", 0.3108, 0.7349, 0.8589], ["O", 0.613, 0.9866, 0.8526], ["Si", 0.2672, 0.2057, 0.0424], ["O", 0.9135, 0.2465, 0.0249], ["O", 0.8414, 0.8757, 0.3197], ["Si", 0.6533, 0.0686, 0.1654], ["O", 0.8659, 0.8648, 0.091], ["O", 0.3572, 0.0042, 0.4532], ["O", 0.216, 0.236, 0.6982], ["Si", 0.5289, 0.2995, 0.5287], ["O", 0.4455, 0.6168, 0.6843], ["Si", 0.1975, 0.7118, 0.778], ["O", 0.2186, 0.017, 0.2856], ["O", 0.2395, 0.3223, 0.1072], ["Si", 0.6579, 0.5152, 0.4317], ["Mg", 0.8325, 0.5751, 0.2414], ["O", 0.0298, 0.2009, 0.8386], ["Si", 0.4173, 0.7482, 0.6463], ["O", 0.001, 0.6448, 0.2903], ["Mg", 0.6754, 0.3763, 0.1823], ["Si", 0.334, 0.6451, 0.1941], ["O", 0.9616, 0.0374, 0.9771], ["O", 0.192, 0.4131, 0.5757], ["Si", 0.6249, 0.3145, 0.7595], ["O", 0.1088, 0.4888, 0.1634], ["O", 0.5321, 0.3036, 0.1983], ["O", 0.5153, 0.7876, 0.9251], ["O", 0.5075, 0.8357, 0.7079], ["Si", 0.0958, 0.9494, 0.7414], ["O", 0.8662, 0.4239, 0.1702], ["Si", 0.7823, 0.8375, 0.1978], ["O", 0.7849, 0.25, 0.4477], ["Si", 0.1226, 0.2616, 0.3633], ["O", 0.564, 0.2009, 0.4313], ["Si", 0.0223, 0.7142, 0.9528], ["Si", 0.0825, 0.6223, 0.1786], ["O", 0.2848, 0.7868, 0.6608], ["O", 0.1142, 0.8082, 0.4215], ["O", 0.4067, 0.6872, 0.3009], ["O", 0.5261, 0.0739, 0.2239], ["Si", 0.7718, 0.4532, 0.8894], ["Si", 0.2882, 0.0941, 0.3773], ["O", 0.1829, 0.1031, 0.0777], ["O", 0.1969, 0.3692, 0.325], ["O", 0.7705, 0.524, 0.5144], ["O", 0.9115, 0.0852, 0.3797], ["O", 0.7162, 0.1691, 0.2469], ["Si", 0.9261, 0.1548, 0.9203], ["O", 0.3341, 0.4268, 0.7451], ["O", 0.8719, 0.9367, 0.5363], ["O", 0.3289, 0.5065, 0.1995], ["O", 0.2014, 0.6895, 0.1955], ["O", 0.3633, 0.1855, 0.3043], ["O", 0.8008, 0.1318, 0.8637], ["O", 0.1088, 0.8193, 0.7664], ["O", 0.4228, 0.7597, 0.5085], ["O", 0.0609, 0.843, 0.9898], ["Si", 0.1198, 0.5301, 0.5891], ["Si", 0.7927, 0.6893, 0.8124], ["Si", 0.692, 0.1705, 0.3854], ["O", 0.9053, 0.4514, 0.9324], ["O", 0.3875, 0.6901, 0.0761], ["O", 0.7508, 0.3674, 0.7838], ["O", 0.6889, 0.94, 0.1794], ["O", 0.395, 0.1714, 0.0768], ["O", 0.5693, 0.4199, 0.4808], ["Si", 0.4121, 0.6956, 0.942], ["Si", 0.9802, 0.9299, 0.0581], ["Si", 0.4396, 0.5111, 0.7744], ["Si", 0.5001, 0.7313, 0.3941], ["O", 0.1758, 0.6061, 0.6882], ["O", 0.5882, 0.6328, 0.4324], ["O", 0.1781, 0.0392, 0.8027], ["O", 0.1212, 0.6509, 0.8856], ["O", 0.7279, 0.388, 0.0092], ["O", 0.1285, 0.5914, 0.4663], ["O", 0.9827, 0.509, 0.6107], ["O", 0.9027, 0.7199, 0.8858], ["O", 0.1966, 0.1754, 0.4433], ["O", 0.5467, 0.426, 0.7698], ["O", 0.9991, 0.6524, 0.075], ["Si", 0.165, 0.1776, 0.8118], ["Si", 0.8755, 0.5909, 0.5746], ["Mg", 0.2364, 0.869, 0.5113], ["Si", 0.2868, 0.3428, 0.646], ["O", 0.0826, 0.1898, 0.2519], ["O", 0.4414, 0.5659, 0.9006], ["O", 0.5966, 0.2122, 0.8473], ["O", 0.6089, 0.2615, 0.6343], ["O", 0.3955, 0.3001, 0.5667], ["O", 0.727, 0.5799, 0.8692], ["O", 0.7016, 0.0343, 0.4202], ["Si", 0.5835, 0.8527, 0.8238], ["Si", 0.6683, 0.1054, 0.898], ["O", 0.9595, 0.9847, 0.7445], ["O", 0.926, 0.6858, 0.4878], ["Si", 0.8721, 0.3755, 0.0456], ["Si", 0.8318, 0.9743, 0.4097], ["Si", 0.0469, 0.6934, 0.4182], ["Si", 0.2221, 0.4205, 0.1993], ["O", 0.7511, 0.7085, 0.201], ["O", 0.0054, 0.2936, 0.4287], ["O", 0.0323, 0.9757, 0.1767], ["O", 0.7061, 0.7941, 0.8077]]}, "structure_after_r2scan": {"lattice_angstrom": [[11.656, -0.282, 0.028], [-0.282, 11.634, -0.122], [0.028, -0.122, 11.902]], "sites_fractional": [["O", 0.6582, 0.1119, 0.0378], ["Si", 0.9169, 0.2003, 0.4648], ["O", 0.0981, 0.9747, 0.6], ["Si", 0.9597, 0.0104, 0.6069], ["Si", 0.1268, 0.0694, 0.198], ["O", 0.7082, 0.4875, 0.3187], ["O", 0.9406, 0.1463, 0.5872], ["Si", 0.4574, 0.1963, 0.2017], ["Mg", 0.5146, 0.9954, 0.391], ["O", 0.2576, 0.2208, 0.9088], ["O", 0.846, 0.6607, 0.689], ["O", 0.5678, 0.8486, 0.3722], ["O", 0.3112, 0.7344, 0.8588], ["O", 0.6165, 0.9873, 0.8505], ["Si", 0.2707, 0.2051, 0.0415], ["O", 0.9141, 0.2594, 0.0275], ["O", 0.8349, 0.8771, 0.3134], ["Si", 0.651, 0.0666, 0.1644], ["O", 0.8576, 0.8614, 0.0869], ["O", 0.3538, 0.0064, 0.4515], ["O", 0.2104, 0.2282, 0.6985], ["Si", 0.5242, 0.2919, 0.5283], ["O", 0.4471, 0.6136, 0.6844], ["Si", 0.1965, 0.7113, 0.7765], ["O", 0.2162, 0.0158, 0.2833], ["O", 0.2384, 0.3224, 0.104], ["Si", 0.6547, 0.5153, 0.4396], ["Mg", 0.8345, 0.5865, 0.2506], ["O", 0.0331, 0.203, 0.8467], ["Si", 0.4189, 0.7437, 0.6459], ["O", 0.0063, 0.6429, 0.2903], ["Mg", 0.6777, 0.3947, 0.1819], ["Si", 0.341, 0.6509, 0.1903], ["O", 0.9519, 0.0437, 0.9848], ["O", 0.1881, 0.4054, 0.574], ["Si", 0.6202, 0.3122, 0.7587], ["O", 0.1102, 0.4885, 0.1618], ["O", 0.5421, 0.3045, 0.2052], ["O", 0.5218, 0.7853, 0.9186], ["O", 0.5139, 0.8346, 0.7038], ["Si", 0.0897, 0.9452, 0.7385], ["O", 0.8575, 0.4396, 0.1641], ["Si", 0.7729, 0.836, 0.1935], ["O", 0.7895, 0.2513, 0.4515], ["Si", 0.1274, 0.2638, 0.3625], ["O", 0.5644, 0.1927, 0.4323], ["Si", 0.0226, 0.7179, 0.9552], ["Si", 0.0872, 0.6234, 0.1783], ["O", 0.2876, 0.7837, 0.6645], ["O", 0.1217, 0.8038, 0.4274], ["O", 0.4153, 0.6925, 0.297], ["O", 0.5224, 0.0718, 0.2217], ["Si", 0.7706, 0.456, 0.8845], ["Si", 0.2867, 0.0946, 0.3761], ["O", 0.1843, 0.0995, 0.0776], ["O", 0.2033, 0.374, 0.3214], ["O", 0.7583, 0.5243, 0.5321], ["O", 0.9143, 0.0865, 0.381], ["O", 0.7201, 0.1625, 0.2502], ["Si", 0.9258, 0.1618, 0.9273], ["O", 0.3299, 0.422, 0.7412], ["O", 0.8713, 0.9324, 0.5299], ["O", 0.3335, 0.5111, 0.1916], ["O", 0.2089, 0.6933, 0.1967], ["O", 0.3658, 0.1876, 0.305], ["O", 0.8013, 0.1404, 0.8668], ["O", 0.1059, 0.8145, 0.759], ["O", 0.4186, 0.7539, 0.5092], ["O", 0.0588, 0.8523, 0.9871], ["Si", 0.1176, 0.5224, 0.5885], ["Si", 0.7964, 0.6922, 0.811], ["Si", 0.6952, 0.1692, 0.3862], ["O", 0.9045, 0.461, 0.9288], ["O", 0.3923, 0.6967, 0.0727], ["O", 0.7496, 0.3677, 0.779], ["O", 0.6803, 0.9357, 0.1746], ["O", 0.3982, 0.1765, 0.079], ["O", 0.563, 0.4146, 0.4807], ["Si", 0.4124, 0.6958, 0.9389], ["Si", 0.9735, 0.9326, 0.057], ["Si", 0.4382, 0.5078, 0.7732], ["Si", 0.503, 0.7315, 0.3986], ["O", 0.1731, 0.5997, 0.6897], ["O", 0.5851, 0.6314, 0.4372], ["O", 0.1719, 0.0351, 0.8075], ["O", 0.1174, 0.6542, 0.8848], ["O", 0.7244, 0.3915, 0.0026], ["O", 0.1288, 0.5843, 0.4677], ["O", 0.978, 0.5003, 0.6076], ["O", 0.8997, 0.7214, 0.8951], ["O", 0.1974, 0.1777, 0.441], ["O", 0.5435, 0.4231, 0.7708], ["O", 0.0061, 0.6574, 0.0775], ["Si", 0.1658, 0.1747, 0.8157], ["Si", 0.876, 0.587, 0.5784], ["Mg", 0.2457, 0.8677, 0.5157], ["Si", 0.2813, 0.3356, 0.6423], ["O", 0.0861, 0.1899, 0.2514], ["O", 0.4358, 0.5638, 0.8986], ["O", 0.5941, 0.2111, 0.8483], ["O", 0.6006, 0.257, 0.6346], ["O", 0.3889, 0.2904, 0.5641], ["O", 0.7238, 0.5801, 0.8604], ["O", 0.7026, 0.0338, 0.4231], ["Si", 0.5899, 0.852, 0.8187], ["Si", 0.6677, 0.1097, 0.9006], ["O", 0.9532, 0.9781, 0.74], ["O", 0.9262, 0.6744, 0.4831], ["Si", 0.8681, 0.3871, 0.0413], ["Si", 0.8296, 0.9734, 0.4078], ["Si", 0.0515, 0.6862, 0.42], ["Si", 0.2235, 0.4221, 0.1955], ["O", 0.7405, 0.704, 0.1984], ["O", 0.0118, 0.2969, 0.4295], ["O", 0.0259, 0.9747, 0.1769], ["O", 0.7127, 0.7965, 0.8007]]}, "run_times": ["r²SCAN and HSE06 on the channel's crystal in our DFT code (8 atoms): 8 s on 16 vCPUs (Intel Xeon).", "melt, quench and vibrations of the glass with PET-MAD, 6 runs (116 atoms): 1,085 to 1,237 s each on 4 vCPUs (Intel Xeon).", "r²SCAN relaxation of the glass in our DFT code, 6 runs (116 atoms): 180 to 485 s each on 16 vCPUs (AMD EPYC, Intel Xeon).", "levels of the glass in our DFT code, once with HSE06 and twice with dielectric-dependent PBE0, 6 runs (116 atoms): 208 to 313 s each on 16 vCPUs (AMD EPYC).", "melt and quench of the insulator on the channel with PET-MAD, 10 runs (290 atoms): 781 to 7,022 s each on 16 vCPUs (AMD EPYC, Intel Xeon).", "r²SCAN relaxation of the stack in our DFT code, 10 runs (386 atoms): 155 to 644 s each on 16 vCPUs (AMD EPYC, Intel Xeon)."]}